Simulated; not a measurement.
{"formula": "CrAlB", "space_group": "Cmcm", "property": "orbital make-up of the electronic states", "method": {"name": "r²SCAN, with Löwdin's projections of the states", "program": "our DFT code", "known_error": "In our tests on 61 crystals, our DFT code and VASP agreed within 0.05 eV on a centre and 1 point on a share nine times in ten, but another choice of orbitals often changes a share by 10 to 60% of itself, and typically moves a centre by 0.1 eV, or by 0.3 for an early metal's d and 0.7 for a metal's p."}, "notes": ["Our DFT code projects the states on free atoms' orbitals, made orthogonal by Löwdin's method, and our own script averages over energy, so counts and shares are approximate.", "A shell's centre is the mean energy of the middle 80% of its filled states, over all its element's atoms, and its marks are the means around their 10% and 90% points. Its count includes its share of the bonds, so a formally empty shell has one too.", "Energies are from the Fermi level, and states are counted down to −17 eV. A shell may have gaps between its marks, so its centre is a mean and needn't be a level. Weight in a distant band can pull a mark far out, and the centre too.", "Densities of states are of both spins, and are converged to about 5%, except beside narrow peaks and in dips. Those at the Fermi level are averaged over about 0.1 eV, so beside a steep edge they take in its tail.", "The rest of the states lies in shells that aren't named, such as most elements' outer s, or in no orbital, as between the atoms. Most metals' empty p shells aren't projected on, so their neighbours' counts and shares take in part of that weight.", "The remaining notes are on the crystal's structure and ground state.", "r²SCAN puts the magnetic metals Cr, Fe and Co too low in energy beside many of their compounds, so one that has been made can seem unstable, most of all where that element is among its competing phases."], "values": {"filled_shells": {"Cr 3d": {"electrons_per_atom": 5.4, "centre_eV": -2.54, "lower_mark_eV": -6.4, "upper_mark_eV": -0.6}, "Al 3p": {"electrons_per_atom": 2.1, "centre_eV": -4.89, "lower_mark_eV": -9.6, "upper_mark_eV": -1.7}, "B 2p": {"electrons_per_atom": 2.5, "centre_eV": -5.74, "lower_mark_eV": -10.1, "upper_mark_eV": -2.8}}, "states_at_the_fermi_level_per_eV_per_atom": 0.27, "mean_states_per_eV_per_atom_in_ranges_from_the_fermi_level": {"−1.5 to 0 eV": 0.48, "−0.3 to 0 eV": 0.28, "0 to 0.3 eV": 0.23, "0 to 1.5 eV": 0.56}, "shares_at_the_fermi_level_percent": {"Cr 3d": 90, "Al 3p": 5, "B 2p": 3, "the rest": 2}, "states_at_the_fermi_level_per_eV_per_atom_of_its_element": {"Cr 3d": 0.73, "Al 3p": 0.038, "B 2p": 0.025}}, "structure": {"cell": {"a": 2.983, "b": 13.81, "c": 2.947}, "sites": [["Cr", "4c", 0, 0.084, 0.25], ["Al", "4c", 0, 0.3085, 0.25], ["B", "4c", 0, 0.4673, 0.25]], "relaxed_in": "r²SCAN", "starting_structure": "a calculated one, made by putting other elements into a structure from the Materials Project or the Crystallography Open Database and relaxing it with the learned potential PET-OMat"}, "ground_state": {"method": "r²SCAN", "program": "our DFT code", "energy_above_hull_meV_per_atom": 1, "magnetic_order": "none"}, "notes_on_the_results": {"notes": ["Within 1.5 eV of the Fermi level the density of states, per eV and atom and averaged over about 0.1 eV, is highest (0.99) at −1.10 eV. It stays above half of that from −1.48 to −0.88 eV. Within 1.5 eV of the Fermi level it is lowest (0.21) at +0.15 eV."]}, "run_times": {"this_property": ["Our DFT code, r²SCAN single point with density of states (6 atoms, 12×12×12 k-mesh, 22×22×22 k-mesh for the density of states): 22 s on 16 vCPUs (AMD EPYC)."]}}